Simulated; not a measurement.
{"formula": "Ti3Pd5", "space_group": "P4/mmm", "property": "surface energy and work function", "of": {"face": "(1 0 0)", "termination": "half a plane of Ti2Pd2, with TiPd3 at 1.64 Å beneath it as cut"}, "method": {"name": "r²SCAN on a slab", "program": "dft", "known_error": "In our r²SCAN tests, work functions were 0.2 eV too low on average and up to 0.7 (37 faces of 16 crystals), and five elements' mean surface energies within 21% of measurement; compounds' are untested."}, "notes": ["The surface stress is rough: in our test on one face of a metal, it went from 0.8 to 1.9 N/m with the mesh and the thickness.", "The cut leaves half of one plane on each side, and a face that ends in a whole plane can have very different values.", "The slab is bare and stoichiometric. A learned potential (PET-OMat) chose its cut and starting positions, from which r²SCAN relaxed it. A reconstruction may have been missed, and no other thickness was tried."], "values": {"surface_energy_J_per_m2": 2.24, "work_function_eV": 3.86, "tensile_surface_stress_averaged_over_directions_N_per_m": 1.4, "outer_atoms_move_out_from_slab_middle_A": {"Ti": -0.36, "Pd": -0.15}}, "structure": {"cell": {"a": 3.279, "c": 11.428}, "sites": [["Ti", "1a", 0, 0, 0], ["Ti", "2h", 0.5, 0.5, 0.3629], ["Pd", "1b", 0, 0, 0.5], ["Pd", "2g", 0, 0, 0.2576], ["Pd", "2h", 0.5, 0.5, 0.1196]], "relaxed_in": "r²SCAN", "starting_structure": "a calculated one from the Materials Project", "slab": {"atoms": 32, "thickness_A": 13.1, "surface_cell": {"a": 3.28, "b": 11.43, "gamma": 90.0}}}, "ground_state": {"method": "r²SCAN", "program": "dft", "energy_above_hull_meV_per_atom": 0, "magnetic_order": "none"}, "notes_on_the_results": {"notes": ["The cut breaks 32.0 Ti–Pd (2.61 to 2.80 Å), 16.0 Pd–Pd (2.73 to 3.28 Å) and 10.7 Ti–Ti (3.13 to 3.28 Å) bonds per nm², for the two new faces together.", "Another cut of this face gives 2.17 J/m², as the mean of its two sides."]}, "run_times": {"this_property": ["The learned potential PET-OMat, first guess at the structure, which DFT may not use (8 atoms): 7 s on 4 vCPUs (AMD EPYC).", "The learned potential PET-OMat, screening and relaxations of candidate slabs, 3 runs (at most 112 atoms): from 23 s (1 face) to 2.7 min (15 faces) on 16 vCPUs, summing to 3.7 min.", "r²SCAN relaxation in a fixed cell, 3 runs (cell with vacuum): from 5.0 min (40 atoms, 32 k-points, 4 steps) to 11 min (32 atoms, 44 k-points, 8 steps) on 16 vCPUs (Intel Xeon), summing to 24 min.", "r²SCAN relaxation in a fixed cell (8 atoms, 121 k-points, cell with vacuum, 3 steps): 31 s on 4 vCPUs (AMD EPYC).", "r²SCAN single point, 3 runs (cell with vacuum): from 90 s (40 atoms, 60 k-points) to 2.2 min (32 atoms, 85 k-points) on 16 vCPUs (AMD EPYC), summing to 5.3 min.", "r²SCAN single point, 4 runs (8 atoms): from 19 s (289 k-points, cell with vacuum) to 77 s (1,680 k-points) on 4 vCPUs (AMD EPYC), summing to 2.7 min.", "Together these used 9.0 vCPU-hours.", "These runs were for 4 cuts of its faces together."]}}